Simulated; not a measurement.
{"formula": "La2InGa3", "space_group": "Fmmm", "property": "plasma frequency and Fermi velocity", "method": {"name": "r²SCAN", "program": "The DFT code and BoltzTraP2 26.3.1", "known_error": "In our tests on 28 metals, its plasma frequencies missed the measured ones by 13% in the median and were mostly too high, most of all in the magnets Fe and FeSn, at 1.7 and 2.6 times the measured."}, "notes": ["BoltzTraP2 interpolated the bands from 2178 irreducible k-points. The sums over the Fermi surface are at 300 K, without spin–orbit coupling. The plasma frequency is Drude's, unscreened. All electrons are taken to have one mean free path λ, which isn't calculated. Correlations that make electrons heavier are left out."], "structure": {"cell": {"a": 8.832, "b": 9.037, "c": 15.28}, "sites": [["La", "8f", 0.25, 0.25, 0.25], ["La", "8h", 0, 0.2485, 0], ["In", "8i", 0, 0, 0.3337], ["Ga", "8i", 0, 0, 0.1614], ["Ga", "16n", 0.2423, 0, 0.0806]], "relaxed_in": "r²SCAN", "starting_structure": "a calculated one from the Alexandria database"}, "values": {"plasma_frequency_eV": 3.54, "rms_fermi_velocity_1e5_m_per_s": 5.18, "resistivity_times_mean_free_path_1e-16_ohm_m2": 21.1, "lowest_plasma_frequency_eV": 3.04, "highest_plasma_frequency_eV": 3.87, "resistivity_times_mean_free_path_along_best_axis_1e-16_ohm_m2": 18.0, "resistivity_times_mean_free_path_along_worst_axis_1e-16_ohm_m2": 27.2}, "ground_state": {"method": "r²SCAN", "program": "dft", "energy_above_hull_meV_per_atom": 27, "magnetic_order": "none"}, "notes_on_the_results": {"notes": ["The plasma frequency is 3.87 eV along a, 3.67 along c and 3.04 along b, with a root mean square of 3.54. On their own k-mesh, these sums have 0.45 states per eV and atom at the Fermi level.", "The resistivity times λ is 18.0 × 10⁻¹⁶ Ω m² along a, 20.1 along c and 27.2 along b, with a harmonic mean of 21.1."]}, "run_times": {"this_property": ["r²SCAN single point with band energies, 9 runs (12 atoms, 147 k-points): from 13 s (bands at 50 k-points) to 2.4 min (bands at 2,178 k-points) on 16 vCPUs (AMD EPYC), summing to 6.9 min.", "BoltzTraP2, band interpolation and Boltzmann transport, 5 runs (12 atoms, 5 bands): from 4 s (50 irreducible k-points) to 30 s (2,178 irreducible k-points) on 4 vCPUs (AMD EPYC), summing to 49 s.", "Together these used 1.9 vCPU-hours."]}}